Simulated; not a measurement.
{"formula": "KNa5I6", "space_group": "C2/m", "property": "electric field gradients and quadrupole couplings", "method": {"name": "r²SCAN+rVV10", "program": "dft", "known_error": "In our tests on 74 crystals, 83 quadrupole couplings of various elements lay typically 10% from the measured ones, and within 25% four times in five, though small ones can be far off."}, "notes": ["The gradients are for atoms at rest. Vzz is the tensor's principal value of largest size. A coupling is the size of eQVzz/h, for the isotope's tabulated quadrupole moment Q (Stone, IAEA, INDC(NDS)-0833, 2021). A site's number counts its element's sites in the structure's order.", "Spin–orbit coupling is left out, which can move the gradients at and beside I. In our tests it moved some heavy elements' by next to nothing, and Bi's in Bi₂Se₃ by over half.", "The remaining notes are on the crystal's structure and ground state.", "The gap of a halide in r²SCAN+rVV10 is typically 25 to 35% too narrow, by our tests.", "With spin–orbit coupling a gap in r²SCAN+rVV10 is usually too narrow, so it needn't be nearer the real one than the gap without."], "caution": "Some of these results are doubtful; see the notes after them.", "values": {"sites": {"K": {"Vzz_1e21_V_per_m2": 0.157, "asymmetry": 0.56, "isotope": "39K", "quadrupole_coupling_size_MHz": 0.229, "highest_NQR_line_MHz": 0.12}, "Na1": {"Vzz_1e21_V_per_m2": -0.38, "asymmetry": 0.42, "isotope": "23Na", "quadrupole_coupling_size_MHz": 0.956, "highest_NQR_line_MHz": 0.492}, "Na2": {"Vzz_1e21_V_per_m2": -0.082, "asymmetry": 0.61, "isotope": "23Na", "quadrupole_coupling_size_MHz": 0.205, "highest_NQR_line_MHz": 0.109}, "Na3": {"Vzz_1e21_V_per_m2": 0.21, "asymmetry": 0.12, "isotope": "23Na", "quadrupole_coupling_size_MHz": 0.531, "highest_NQR_line_MHz": 0.266}, "I1": {"Vzz_1e21_V_per_m2": -2.88, "asymmetry": 0.92, "Vzz_axis": "along its bonds to K and Na", "isotope": "127I", "quadrupole_coupling_size_MHz": 47.9, "highest_NQR_line_MHz": 12.8}, "I2": {"Vzz_1e21_V_per_m2": -2.92, "asymmetry": 0.39, "Vzz_axis": "along its bonds to K and Na", "isotope": "127I", "quadrupole_coupling_size_MHz": 48.6, "highest_NQR_line_MHz": 14.2}}}, "structure": {"cell": {"a": 7.971, "b": 13.807, "c": 7.961, "beta": 109.52}, "sites": [["K", "2a", 0, 0, 0], ["Na", "2d", 0, 0.5, 0.5], ["Na", "4g", 0, 0.3322, 0], ["Na", "4h", 0, 0.1635, 0.5], ["I", "4i", 0.2611, 0, 0.7399], ["I", "8j", 0.2396, 0.326, 0.743]], "relaxed_in": "r²SCAN+rVV10", "starting_structure": "a calculated one from the Alexandria database"}, "ground_state": {"method": "r²SCAN+rVV10", "program": "dft", "energy_above_hull_meV_per_atom": 9, "magnetic_order": "none"}, "notes_on_the_results": {"notes": ["By Löwdin's projections, I1's p orbital along the axis of Vzz holds 1.91 electrons, and the two across it 1.90 each on average; I2's p orbital along the axis of Vzz holds 1.91 electrons, and the two across it 1.90 each on average. These counts move charge from anions to cations, so they compare only between sites with like neighbours, and to about 0.03 electron. In our tests an imbalance of under 0.2 electron followed the gradient poorly.", "Where the asymmetry is near 1, Vzz's sign and axis say little."]}, "run_times": {"this_property": ["r²SCAN+rVV10 single point with electric field gradients (12 atoms, 96 k-points): 22 s on 16 vCPUs (Intel Xeon).", "r²SCAN+rVV10 single point (12 atoms, 96 k-points): 19 s on 16 vCPUs (Intel Xeon).", "Together these used 11 vCPU-minutes."]}}